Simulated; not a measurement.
{"formula": "C10H8Cl2Cu2N2", "space_group": "P2_1/c", "property": "electric field gradients and quadrupole couplings", "method": {"name": "r²SCAN+rVV10", "program": "dft", "known_error": "In our tests on 74 crystals, 83 quadrupole couplings of various elements lay typically 10% from the measured ones, and within 25% four times in five, though small ones can be far off."}, "notes": ["The gradients are for atoms at rest. Vzz is the tensor's principal value of largest size. A coupling is the size of eQVzz/h, for the isotope's tabulated quadrupole moment Q (Stone, IAEA, INDC(NDS)-0833, 2021). A site's number counts its element's sites in the structure's order.", "Our tests had no ²H, and no ¹⁴N in a molecule. Where water or a CH₃, NH₃ or NH₄ group turns, a measured coupling is an average, and can be far smaller.", "The remaining notes are on the crystal's structure and ground state.", "r²SCAN binds monovalent Cu in halides too weakly against divalent Cu and the metal, by 0.3 to 0.5 eV for each Cu atom in our tests against measurement. So it makes the real CuCl, CuBr and CuI unstable, and halides with less Cu too stable.", "r²SCAN+rVV10 puts Cu's and Ag's filled d levels too high, so such a compound's gap is typically 0.6 to 1.1 eV too narrow, and can close."], "caution": "Some of these results are doubtful; see the notes after them.", "values": {"sites": {"N": {"Vzz_1e21_V_per_m2": -6.58, "asymmetry": 0.23, "isotope": "14N", "quadrupole_coupling_size_MHz": 3.25, "highest_NQR_line_MHz": 2.62}, "H1": {"Vzz_1e21_V_per_m2": 2.81, "asymmetry": 0.08, "isotope": "2H", "quadrupole_coupling_size_MHz": 0.194, "highest_NQR_line_MHz": 0.15}, "H2": {"Vzz_1e21_V_per_m2": 2.82, "asymmetry": 0.08, "isotope": "2H", "quadrupole_coupling_size_MHz": 0.195, "highest_NQR_line_MHz": 0.15}, "H3": {"Vzz_1e21_V_per_m2": 2.8, "asymmetry": 0.08, "isotope": "2H", "quadrupole_coupling_size_MHz": 0.194, "highest_NQR_line_MHz": 0.149}, "H4": {"Vzz_1e21_V_per_m2": 2.79, "asymmetry": 0.08, "isotope": "2H", "quadrupole_coupling_size_MHz": 0.193, "highest_NQR_line_MHz": 0.149}, "Cu": {"Vzz_1e21_V_per_m2": -6.32, "asymmetry": 0.59, "Vzz_axis": "towards a neighbouring N", "isotope": "63Cu", "quadrupole_coupling_size_MHz": 33.6, "highest_NQR_line_MHz": 17.8}, "C1": {"Vzz_1e21_V_per_m2": 3.07, "asymmetry": 0.34}, "C2": {"Vzz_1e21_V_per_m2": 2.62, "asymmetry": 0.94}, "C3": {"Vzz_1e21_V_per_m2": 3.12, "asymmetry": 0.12}, "C4": {"Vzz_1e21_V_per_m2": 3.0, "asymmetry": 0.09}, "C5": {"Vzz_1e21_V_per_m2": 2.66, "asymmetry": 0.93}, "Cl": {"Vzz_1e21_V_per_m2": -5.92, "asymmetry": 0.32, "isotope": "35Cl", "quadrupole_coupling_size_MHz": 11.7, "highest_NQR_line_MHz": 5.95}}}, "structure": {"cell": {"a": 3.661, "b": 12.656, "c": 11.197, "beta": 91.35}, "sites": [["N", "4e", 0.1197, 0.2223, 0.472], ["H", "4e", 0.139, 0.7358, 0.193], ["H", "4e", 0.2306, 0.5731, 0.6822], ["H", "4e", 0.2847, 0.0829, 0.1689], ["H", "4e", 0.3591, 0.2261, 0.6404], ["Cu", "4e", 0.2076, 0.0731, 0.4489], ["C", "4e", 0.0228, 0.0575, 0.9946], ["C", "4e", 0.0453, 0.7203, 0.6149], ["C", "4e", 0.0965, 0.6125, 0.6076], ["C", "4e", 0.1862, 0.1181, 0.0861], ["C", "4e", 0.2299, 0.2256, 0.0713], ["Cl", "4e", 0.3137, 0.4995, 0.15]], "relaxed_in": "r²SCAN+rVV10", "starting_structure": "a measured one from the Crystallography Open Database"}, "ground_state": {"method": "r²SCAN+rVV10", "program": "dft", "energy_above_hull_meV_per_atom": 248, "magnetic_order": "none"}, "notes_on_the_results": {"notes": ["By Löwdin's projections, Cu's d orbitals hold 9.81 electrons, and dxy + dx²−y² − (dxz + dyz)/2 − dz² is +0.06, with z along the axis of Vzz. These counts move charge from anions to cations, so they compare only between sites with like neighbours, and to about 0.03 electron. A positive imbalance makes Vzz more positive, but uneven p orbitals, which aren't counted, often outweigh it.", "Where the asymmetry is near 1, Vzz's sign and axis say little."]}, "run_times": {"this_property": ["r²SCAN+rVV10 single point with electric field gradients (48 atoms, 90 k-points): 12 s on 16 vCPUs (AMD EPYC).", "r²SCAN+rVV10 single point (48 atoms, 90 k-points): 16 s on 16 vCPUs (AMD EPYC).", "Together these used 7.5 vCPU-minutes."]}}